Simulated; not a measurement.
{"title": "A matched pair for the selective deposition of Mo: MoCl₅, with no inhibitor, on NiAl(110) and on SiO₂", "precursor": "MoCl₅ [molybdenum pentachloride]", "co-reactant": "H₂ [hydrogen]", "series": ["Selective deposition: MoCl₅ [molybdenum pentachloride], with no inhibitor, on two surfaces. The first is each member in turn, and the second is amorphous SiO₂ with 4.1 OH per nm²", "Selective deposition: each precursor, with no inhibitor, on two surfaces. The first is bare NiAl(110), and the second is amorphous SiO₂ with 4.1 OH per nm²"], "method": "Plane-wave PAW DFT, on periodic slabs. Learned potentials quenched any glass and proposed the poses and paths, and r²SCAN+rVV10 refined the lowest, so it gives the structures, bond lengths and charges. The other functionals' energies are single points on those structures, with hybrids only where the slab has a gap. A lower pose or path may exist, and only a few sorts of first reaction were searched.", "known_errors": "Such calculations failed our test of whether they predict a measured selectivity. A kinetic rule, which we fixed beforehand, turned their energies into a call of growth on one surface, on the other, or with no selectivity. It was right for 22 of 50 published cases (44%), where always saying “no selectivity” is right for 25. Of the 25 selective cases it got 6 and had 3 backwards, and it called 9 of the other 25 selective. Where all the functionals agreed it was right for 19 of 38. On 24 further cases it got 11, as does that same guess. This tests the slabs, the energies and that rule together, and says nothing of any one energy's accuracy. The simpler comparisons of rates that are given here weren't tested themselves, and neither they nor the methods' agreement should be read as a forecast of whether or where a film grows. Each surface is one small, ideal patch, which is taken to stay as it is. A rate is that of the most reactive site that was found, however scarce, so a face with few such sites can seem as reactive as one with many. Steps, grain boundaries, dirt, later reactions, the precursor's decomposition in the gas and the growth of nuclei are left out, so a ratio of first steps' rates isn't a film's selectivity. This method's transition states missed our check against measurements: r²SCAN+rVV10 put 18 of 19, mostly of small molecules on silicon and metals, lower against the gas than experiments do, and was off by 0.38 eV on average (76% of their mean size, or 3.7 decades in a rate at 250 °C), and rev-vdW-DF2 by 0.30 eV (59%). A second check judged r²SCAN+rVV10's mean errors by pass marks that we fixed beforehand. Its measurements are mostly of small molecules, and its desorptions mostly of weakly bound ones, near 200 K. The 55 free-energy barriers to desorption from metals were 22% off, mostly too high, which passes, but is no better than guessing one value for all (rev-vdW-DF2 was 30% off, mostly too low, and misses). Without Au and Ag r²SCAN+rVV10's error is 32%, which would miss. The 31 on bare oxides and graphite were 18% off, which passes (rev-vdW-DF2 was 29% off, and misses). The 20 prefactors of desorption were 1.5 decades off, mostly too high, which only just passes, but is no better than guessing one value for all. The 16 free-energy barriers to a first reaction on metals were 26% off, mostly too low, which misses (rev-vdW-DF2 was 26% off, mostly too low, and misses). The 14 free-energy barriers to a layer's decomposition on metals were 51% off, mostly too high, which misses, and is no better than guessing one value for all (rev-vdW-DF2 was 50% off, and misses). The worst was four times too high, in a perfect layer that left its fragments no free site, and 3 more layers gave no value. The 10 chances that a precursor reacts at a collision were 4.2 decades off, too high in 8, which misses, and is no better than guessing one value for all (rev-vdW-DF2 was 4.0 decades off, too high in 8, and misses). About half of those references are our estimates from the dose that saturates a face, whereas the calculation is for its best site. The 12 chances that H₂ or CH₄ reacts at a collision with a metal were 1.6 decades off, too high in 12, which passes (rev-vdW-DF2 was 1.0 decades off, too high in 10, and passes). The 43 full layers' densities were 27% off, which misses. On metals the outcome was right for 42 of 43 molecules that react on heating, and 18 of 27 that leave whole, which misses. Another 5 of its slowest cases hadn't ended. No rate was checked for a precursor of Mo, Ru or Hf, on a native oxide, or for any precursor on a layer. The SiO₂ slab isn't in its lowest form. The values here count from the slab as it was prepared, unless they say otherwise.", "definitions": "Energies are electronic ones, in eV, with no zero-point term. A binding energy, a top and a reaction energy count from the surface and the molecule apart, and are negative where they lie lower. A reaction's top is its highest saddle, or what stands in for one, and its products may lie higher still. Its barrier is that top above the whole molecule's bound state, as it's given. No barrier was searched between that state and the gas or a path's start, so the desorption barrier is taken as the binding's size. A reaction's values are those of the site where its path was followed, and its product may lie lower at another. A table of the fastest reaction's rates takes each method's own fastest at each temperature. A star marks what is bound to the surface, and ·H a molecule or ligand that has taken up a hydrogen.", "rates": {"about": "Rates are by transition-state theory, from each named method's energies on r²SCAN+rVV10's structures, with a value for each temperature. The spread is the range of the methods' logarithms. rev-vdW-DF2 and optB88-vdW are close kin, so their agreement shows little. Gases are ideal, with their translation, rigid rotation, symmetry number and spin. Calculated vibrations are r²SCAN+rVV10's harmonic ones, of the whole molecule and of the surface's light atoms that it engages. A small imaginary one counts as real, and any under 50 cm⁻¹ is raised to that. Estimated vibrations come from a rule of ours, which turns a gas's rigid motions into soft vibrations and is fitted to calculated ones, so their prefactors are only typical ones. On 919 calculated states, most of them outside that fit, it misses the free energy's thermal part by 12% on average (about 13-fold in a rate at 280 °C), and by far more with bulky ligands, so it's shifted to match a like calculated state where there is one. Where H₂ meets a precursor's fragment, the estimate for a top or an added product is instead the median of the like calculated ones, which misses those by 7% on average. Every site is taken to cover 0.2 nm², to match the calculated one, to ignore its neighbours and to trap each molecule that strikes it while it's empty. Desorption follows from that by detailed balance. “At once” marks a constant over kT/h, about 10¹³ s⁻¹, where this theory fails and no spread is given. A reaction's rate is how fast an unreacted site is converted for good, if that were its only reaction. A product can fall back until its by-product leaves, or until a further step uses it up, which is assumed to take a second. Only the time that a site spends unreacted is counted, so a rate can exceed that step's. A reaction with no barrier, whose product lies below the bound molecule, is taken straight from the gas, with no wait as that molecule, so its rate is an upper limit. An H atom that splits off an arriving molecule on a metal is assumed not to return. The rate includes the wait for a molecule, so it can't exceed the collisions, and methods that all reach that limit may still differ on the barrier. Tunnelling, other conformers and a weakly bound molecule's free gliding are left out, so the spread isn't the whole error. These are single steps on an ideal face, and not rates of growth.", "celsius": [250, 400, 550], "pressures_Pa": {"precursor": 10, "co-reactant": 100}}, "surfaces": {"NiAl(110)": {"is": "bare NiAl(110)", "work_function_eV": {"r²SCAN+rVV10": 4.87}}, "SiO₂": {"is": "amorphous SiO₂ with 4.1 OH per nm²", "note": "This is one patch of 1.5 nm² of one glass, whose sites differ from each other and from other patches'. It has strained small rings, and hollows about 5 Å deep.", "slab's_band_edges_from_the_vacuum_eV": {"r²SCAN+rVV10": {"highest_filled": -8.15, "lowest_empty": -1.93}, "HSE06-D3(BJ)": {"highest_filled": -9.09, "lowest_empty": -1.75}}}}, "precursor_on_the_clean_surfaces": {"NiAl(110)": {"cell": "0.92 nm², 64 atoms before the gas, 3×3 k-points and 510 eV", "whole_molecule": {"held_by": "4 bonds between its Cl and the face's Al, 1 bond between its Mo and the face's Ni and 4 bonds between its Mo and the face's Al", "shortest_distances_Å": {"its Cl to the face's Al": 2.3, "its Mo to the face's Ni": 2.59, "its Mo to the face's Al": 3.3}, "its_most_stretched_bond": "Mo–Cl, by 11%", "bader_charge_of_the_bound_molecule_e": -1.92, "binding_energy_eV": {"r²SCAN+rVV10": -3.66, "rev-vdW-DF2": -3.08, "optB88-vdW": -3.22, "spread": "0.58 eV (16%)"}, "vibrations": "calculated", "desorption": {"log10_prefactor_per_second_at_400_C": 17.5, "log10_rate_constant_per_second": {"r²SCAN+rVV10": [-16.5, -8.9, -4.1], "rev-vdW-DF2": [-10.8, -4.5, -0.5], "optB88-vdW": [-12.3, -5.6, -1.4], "spread": [5.7, 4.4, 3.6]}}}, "fastest_reaction_by_r²SCAN+rVV10_at_400_C": {"equation": "MoCl₅ → MoCl₄* + Cl*", "doubts": ["Some of these results are doubtful; see the notes after them."], "sort": "scission of its Mo–Cl bond", "bader_charge_of_the_gas's_atoms_at_its_end_e": -1.9, "reaction_energy_eV": {"r²SCAN+rVV10": -3.84, "rev-vdW-DF2": -3.27, "optB88-vdW": -3.27, "spread": "0.57 eV (15%)"}, "vibrations": "calculated", "notes_on_the_results": {"doubts": ["No barrier was found on the path to its product, so its rate is an upper limit.", "Its path starts from a shallow minimum 0.29 eV above the bound molecule in r²SCAN+rVV10, so a molecule that has settled needs at least that much.", "Its reaction energy is that of a lower form of the product, to which no way was calculated."]}}, "log10_rate_of_the_fastest_reaction_per_site_per_second": {"r²SCAN+rVV10": [4.1, 4.1, 4.0], "rev-vdW-DF2": [4.1, 4.1, 4.0], "optB88-vdW": [4.1, 4.1, 4.0], "spread": [0.0, 0.0, 0.0]}}, "SiO₂": {"cell": "1.45 nm², 101 atoms before the gas, 1×1 k-points and 540 eV", "whole_molecule": {"held_by": "1 bond between its Mo and the face's O and 1 hydrogen bond between its Cl and the face's H", "shortest_distances_Å": {"its Mo to the face's O": 2.28, "its Cl to the face's H": 2.11}, "bader_charge_of_the_bound_molecule_e": -0.04, "binding_energy_eV": {"r²SCAN+rVV10": -1.08, "rev-vdW-DF2": -0.9, "optB88-vdW": -1.18, "HSE06-D3(BJ)": -1.15, "spread": "0.28 eV (26%)"}, "vibrations": "calculated", "desorption": {"log10_prefactor_per_second_at_400_C": 17.6, "log10_rate_constant_per_second": {"r²SCAN+rVV10": [8.3, 10.4, 11.7], "rev-vdW-DF2": [10.0, 11.7, 12.8], "optB88-vdW": [7.4, 9.7, 11.1], "HSE06-D3(BJ)": [7.6, 9.9, 11.3], "spread": [2.6, 2.0, 1.7]}}}, "fastest_reaction_by_r²SCAN+rVV10_at_400_C": {"equation": "O–H* + MoCl₅ → O–MoCl₄* + HCl", "doubts": ["Some of these results are doubtful; see the notes after them."], "sort": "exchange of its Cl with the face's O–H", "lengths_at_its_top_Å": {"O–H, parting": 1.83, "H–Cl, forming": 1.31, "Mo–O, forming": 1.96}, "barrier_eV": {"r²SCAN+rVV10": 0.66, "rev-vdW-DF2": 0.6, "optB88-vdW": 0.56, "HSE06-D3(BJ)": 0.64, "spread": "0.10 eV (15%)"}, "reaction_energy_with_the_by_product_in_the_gas_eV": {"r²SCAN+rVV10": -0.2, "rev-vdW-DF2": -0.15, "optB88-vdW": -0.4, "HSE06-D3(BJ)": -0.35, "spread": "0.25 eV (125%)"}, "the_same_with_the_product_settled_to_a_lower_form_which_the_rates_do_not_use_eV": {"r²SCAN+rVV10": -0.67, "rev-vdW-DF2": -0.5, "optB88-vdW": -0.65, "HSE06-D3(BJ)": -0.72, "spread": "0.22 eV (33%)"}, "desorption_barrier_of_the_by_product_eV": {"r²SCAN+rVV10": 0.34, "rev-vdW-DF2": 0.31, "optB88-vdW": 0.4, "HSE06-D3(BJ)": 0.37, "spread": "0.09 eV (26%)"}, "vibrations": "calculated", "log10_prefactor_per_second_at_400_C": 13.3, "notes_on_the_results": {"doubts": ["Another proposed path, which might be lower, came to nothing in DFT."]}}, "log10_rate_of_the_fastest_reaction_per_site_per_second": {"r²SCAN+rVV10": [3.1, 2.3, 1.8], "rev-vdW-DF2": [2.2, 1.6, 1.2], "optB88-vdW": [4.1, 3.7, 3.1], "HSE06-D3(BJ)": [3.8, 3.0, 2.4], "spread": [1.9, 2.1, 1.9]}, "other_reactions": [{"equation": "MoCl₅ → MoCl₄* + Cl*", "no_result": "DFT followed it, but its top, its product or its rate was unsound, so its values are left out. As calculated it wasn't clearly faster than those that are given, though it might be."}]}}, "co_reactant_on_the_clean_surface": {"NiAl(110)": {"cell": "0.92 nm², 64 atoms before the gas, 3×3 k-points and 510 eV", "whole_molecule": {"held_by": "2 bonds between its H and the face's Ni", "shortest_distances_Å": {"its H to the face's Ni": 1.59}, "its_most_stretched_bond": "H–H, by 18%", "bader_charge_of_the_bound_molecule_e": -0.07, "binding_energy_eV": {"r²SCAN+rVV10": -0.08, "rev-vdW-DF2": 0.09, "optB88-vdW": 0.17, "spread": "0.25 eV"}, "vibrations": "calculated", "desorption": {"log10_rate_constant_per_second": {"r²SCAN+rVV10": ["at once", "at once", "at once"], "rev-vdW-DF2": ["at once", "at once", "at once"], "optB88-vdW": ["at once", "at once", "at once"]}}}, "fastest_reaction_by_r²SCAN+rVV10_at_400_C": {"equation": "H₂ → H* + H*", "doubts": ["Some of these results are doubtful; see the notes after them."], "sort": "scission of its H–H bond", "lengths_at_its_top_Å": {"H–H, parting": 1.21}, "bader_charge_of_the_gas's_atoms_at_its_end_e": -0.9, "barrier_eV": {"r²SCAN+rVV10": 0.07, "rev-vdW-DF2": 0.11, "optB88-vdW": 0.14, "spread": "0.07 eV"}, "top_eV": {"r²SCAN+rVV10": -0.01, "rev-vdW-DF2": 0.2, "optB88-vdW": 0.31, "spread": "0.32 eV"}, "reaction_energy_eV": {"r²SCAN+rVV10": -0.85, "rev-vdW-DF2": -0.57, "optB88-vdW": -0.46, "spread": "0.39 eV (46%)"}, "vibrations": "calculated", "log10_prefactor_per_second_at_400_C": 13.0, "notes_on_the_results": {"doubts": ["By r²SCAN+rVV10 at 400 °C its H could return within a second, so its rate holds only if that H is carried off.", "Its reaction energy is that of a lower form of the product, to which no way was calculated."]}}, "log10_rate_of_the_fastest_reaction_per_site_per_second": {"r²SCAN+rVV10": [4.6, 4.6, 4.6], "rev-vdW-DF2": [2.5, 3.0, 3.3], "optB88-vdW": [1.5, 2.1, 2.6], "spread": [3.1, 2.5, 2.0]}}}, "comparison": {"about": "These are calculated steps on ideal slabs, and no forecast of whether or where a film grows, even where the methods agree. A rule that we built on such steps called 22 of 50 published cases of selective deposition rightly (44%), where always saying “no selectivity” gets 25. What follows comes from the same states as the rates above. The precursor's uptake is how often an empty site gains it for at least a second. Where the bound molecule stays that long, every collision is assumed to count, less any that a calculated saddle before that state turns back. Otherwise it's the collisions times the chance of its likeliest reaction that leaves its central atom there. It has a range where a product can fall back or carry that atom off, or where the whole molecule, if it ignored its neighbours, would fill most sites but leaves within a second, as the further step that uses that state up takes a second or no time. Where r²SCAN+rVV10 has a by-product leave within that second, its calculated exit is the further step, and gives no range.", "log10_of_the_precursor's_uptake_on_NiAl(110)_over_that_on_SiO₂": {"r²SCAN+rVV10": [1.0, 1.8, 2.2], "rev-vdW-DF2": [2.0, 2.5, 2.8], "optB88-vdW": [0.0, 0.4, 1.0], "spread": [2.0, 2.1, 1.8]}, "at_400_C": "By r²SCAN+rVV10, on NiAl(110) the precursor binds by 3.7 eV and stays, and is assumed to be taken up at every collision, which is an upper limit, as any barrier on its way in is left out. On SiO₂ the precursor is taken up by reacting (O–H* + MoCl₅ → O–MoCl₄* + HCl), at about 10^2 s⁻¹. On SiO₂ that reaction may have an easier way than the one that is given, so the rate may be too low. Its calculated uptake is at least tenfold faster on NiAl(110) by r²SCAN+rVV10 and rev-vdW-DF2, but within tenfold on the two by optB88-vdW. It's over 1 s⁻¹ on both by all 3 methods."}, "run_times": {"about": "Measured hours of all the calculations that this pair draws on, most of which other records share. A card is a GPU.", "programs": ["dft", "dft", "PET-MAD-S 1.6.0", "simple-dftd3 1.7"], "r²SCAN+rVV10": {"core_hours": 461.14}, "rev-vdW-DF2": {"core_hours": 16.36}, "optB88-vdW": {"core_hours": 16.99}, "HSE06-D3(BJ)": {"core_hours": 6.76, "card_hours": 0.06}, "ωB97M-V": {"core_hours": 2.57}, "searches, and other runs": {"core_hours": 75.1, "card_hours": 0.06}}}